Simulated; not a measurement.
{"formula": "Ca3Pd12Bi", "space_group": "P4/mmm", "property": "Bader charges", "method": {"name": "r²SCAN, with Bader's analysis of the density", "program": "our DFT code", "known_error": "In our tests on over 100 crystals, our DFT code's and VASP's mean charges of an element differed by 0.01 e in the median, and by about 0.3 e at most, in perchlorates, where our DFT code's match a calculation with all the electrons."}, "notes": ["Sites are numbered by element in the order of the structure's list, and are given only where an element's atoms differ by 0.05 e or more.", "A Bader charge is not an oxidation state: in a salt it's usually smaller, and in an alloy it also counts how the atoms share the space.", "Our own script averages the atoms' charges, and gives any maximum of the density on a bond between two like atoms of a non-metal or metalloid to those atoms.", "Electrons between the atoms, as in an electride, count as an atom's unless the density has a maximum there.", "The values leave out spin–orbit coupling."], "values": {"mean_charges_e": {"Ca": 1.33, "Pd": -0.4, "Bi": 0.75}, "charges_of_unlike_sites_e": {"Pd1": -0.45, "Pd2": -0.23, "Pd3": -0.46, "Pd4": -0.45, "Pd5": -0.34}, "mean_basin_volumes_Å3": {"Ca": 11.4, "Pd": 18.5, "Bi": 18.2}}, "structure": {"cell": {"a": 4.097, "c": 16.319}, "sites": [["Ca", "1a", 0, 0, 0], ["Ca", "2g", 0, 0, 0.249], ["Pd", "1c", 0.5, 0.5, 0], ["Pd", "1d", 0.5, 0.5, 0.5], ["Pd", "2h", 0.5, 0.5, 0.2518], ["Pd", "4i", 0, 0.5, 0.1254], ["Pd", "4i", 0, 0.5, 0.3776], ["Bi", "1b", 0, 0, 0.5]], "relaxed_in": "r²SCAN", "starting_structure": "a calculated one from the Alexandria database"}, "ground_state": {"method": "r²SCAN", "program": "our DFT code", "energy_above_hull_meV_per_atom": 38, "magnetic_order": "none"}, "run_times": {"this_property": ["Our DFT code, r²SCAN single point with Bader charges (16 atoms, 768 k-points): 40 s on 16 vCPUs (Intel Xeon)."]}}